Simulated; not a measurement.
{"formula": "YbOsSi", "space_group": "P4/nmm", "property": "band gap", "method": {"name": "HSE06, without phonons or spin–orbit coupling", "program": "dft", "known_error": "In our tests HSE06 closed several narrow gaps, of up to 0.3 eV, and an optical one of 0.75 eV. A zero can also be false where the real crystal has a lower symmetry."}, "notes": ["The remaining notes are on the crystal's structure and ground state.", "r²SCAN binds trivalent Yb too weakly, by about 0.6 eV for each Yb atom beyond its usual error, and divalent YbCl₂ by 0.4, in our tests against measurement. It also puts Yb's filled 4f levels too high, which narrows the gap of a compound of divalent Yb or closes it."], "caution": "The crystal's structure or ground state is in some doubt; see the notes after the results.", "structure": {"origin_choice": 2, "cell": {"a": 4.226, "c": 6.47}, "sites": [["Yb", "2c", 0.25, 0.25, 0.3233], ["Os", "2a", 0.75, 0.25, 0], ["Si", "2c", 0.25, 0.25, 0.8159]], "relaxed_in": "r²SCAN", "starting_structure": "a calculated one from the Open Quantum Materials Database"}, "values": {"band_gap_eV": 0.0, "band_gap_with_spin_orbit_eV": null}, "ground_state": {"method": "r²SCAN", "program": "dft", "energy_above_hull_meV_per_atom": 4, "band_gap_eV": 0.0, "band_gap_with_spin_orbit_eV": 0.0, "magnetic_order": "none"}, "notes_on_the_results": {"notes": ["HSE06 with spin–orbit coupling wasn't run, since so plain a metal would have no gap with it either.", "The remaining notes are on the crystal's structure and ground state.", "Spin–orbit coupling takes the ground state's density of states at the Fermi level from 0.91 to 1.89 per eV per atom. So large a change may come from a sharp peak, and is then unreliable."]}, "run_times": {"this_property": ["HSE06 single point with band energies (6 atoms, 245 k-points, bands at 15 k-points): 3.5 min on 16 vCPUs (Intel Xeon)."]}}